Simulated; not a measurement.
{"formula": "Zn7Ga6", "space_group": "R-3m", "property": "Bader charges", "method": {"name": "r²SCAN, with Bader's analysis of the density", "program": "our DFT code", "known_error": "In our tests on over 100 crystals, our DFT code's and VASP's mean charges of an element differed by 0.01 e in the median, and by about 0.3 e at most, in perchlorates, where our DFT code's match a calculation with all the electrons."}, "notes": ["Sites are numbered by element in the order of the structure's list, and are given only where an element's atoms differ by 0.05 e or more.", "A Bader charge is not an oxidation state: in a salt it's usually smaller, and in an alloy it also counts how the atoms share the space.", "Our own script averages the atoms' charges, and gives any maximum of the density on a bond between two like atoms of a non-metal or metalloid to those atoms.", "Electrons between the atoms, as in an electride, count as an atom's unless the density has a maximum there."], "structure": {"cell": {"a": 5.079, "c": 28.526}, "sites": [["Zn", "3a", 0, 0, 0], ["Zn", "18h", 0.1667, 0.8333, 0.7482], ["Ga", "6c", 0, 0, 0.1657], ["Ga", "6c", 0, 0, 0.3363], ["Ga", "6c", 0, 0, 0.4541]], "relaxed_in": "r²SCAN", "starting_structure": "a calculated one from the Alexandria database"}, "values": {"mean_charges_e": {"Zn": 0.0, "Ga": 0.0}, "charges_of_unlike_sites_e": {"Ga1": 0.03, "Ga2": 0.01, "Ga3": -0.04}, "mean_basin_volumes_Å3": {"Zn": 14.8, "Ga": 18.2}}, "ground_state": {"method": "r²SCAN", "program": "our DFT code", "energy_above_hull_meV_per_atom": 115, "magnetic_order": "none"}, "run_times": {"this_property": ["Our DFT code, r²SCAN single point with Bader charges (13 atoms, 400 k-points): 30 s on 4 vCPUs (AMD EPYC)."]}}